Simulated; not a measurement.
{"formula": "TaNbS4", "space_group": "Pm", "property": "Bader charges", "method": {"name": "r²SCAN+rVV10, with Bader's analysis of the density", "program": "our DFT code", "known_error": "In our tests on over 100 crystals, our DFT code's and VASP's mean charges of an element differed by 0.01 e in the median, and by about 0.3 e at most, in perchlorates, where our DFT code's match a calculation with all the electrons."}, "notes": ["A Bader charge is not an oxidation state: in a salt it's usually smaller, and in an alloy it also counts how the atoms share the space.", "Our own script averages the atoms' charges, and gives any maximum of the density on a bond between two like atoms of a non-metal or metalloid to those atoms.", "The values leave out spin–orbit coupling.", "The remaining notes are on the crystal's structure and ground state.", "r²SCAN+rVV10 can choose the wrong magnetic order, or give one to a crystal that really has none."], "caution": "The crystal's structure or ground state is in some doubt; see the notes after the results.", "structure": {"cell": {"a": 5.774, "b": 3.332, "c": 6.441, "beta": 107.4}, "sites": [["Ta", "1a", 0, 0, 0], ["Nb", "1b", 0.5038, 0.5, 0], ["S", "1a", 0.587, 0, 0.7445], ["S", "1a", 0.7573, 0, 0.2547], ["S", "1b", 0.0841, 0.5, 0.7475], ["S", "1b", 0.2524, 0.5, 0.2518]], "relaxed_in": "r²SCAN+rVV10", "starting_structure": "a calculated one, made by putting other elements into a structure from the Materials Project or the Crystallography Open Database and relaxing it with the learned potential PET-OMat"}, "values": {"mean_charges_e": {"Ta": 1.89, "Nb": 1.71, "S": -0.9}, "mean_basin_volumes_Å3": {"Ta": 12.6, "Nb": 12.6, "S": 23.3}}, "ground_state": {"method": "r²SCAN+rVV10", "program": "our DFT code", "energy_above_hull_meV_per_atom": 0, "magnetic_order": "antiferromagnetic"}, "notes_on_the_results": {"notes": ["The remaining notes are on the crystal's structure and ground state.", "Calculated moments can open a gap as narrow as this crystal's in one that is really a metal, as r²SCAN's do in TaSe₂, though a real gap may also be wider."]}, "run_times": {"this_property": ["Our DFT code, r²SCAN+rVV10 single point with Bader charges (12 atoms, 384 k-points, spin-polarised): 61 s on 16 vCPUs (AMD EPYC)."]}}